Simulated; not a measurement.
{"formula": "TiC", "space_group": "Fm-3m", "property": "dilute substitutional solute", "of": {"solute": "Co"}, "method": {"name": "r²SCAN supercell, relaxed in a fixed cell and corrected for its strain", "program": "dft", "known_error": "In pure non-magnetic metals, plain r²SCAN missed 22 measured heats of solution by 0.13 eV on average and up to 0.5, 32 changes of volume by 0.6 Å³ and up to 3.8, with transition metals' the worst, and 18 bindings with a vacancy by 0.07 eV and up to 0.2, and all three heats at saturation were 0.3 to 0.7 eV too high; no compound was checked."}, "notes": ["Those differ slightly, which adds to the error of any difference between the runs, and can by itself fail a check.", "One atom of Co took the place of one of Ti or C in a supercell of 72 atoms that repeats every 9.7 Å, and the atoms were relaxed in the fixed cell. Each of two unlike sites was calculated.", "No site between the atoms was calculated. Each relaxation kept its starting symmetry, so a lower form with less would have been missed. Zero-point motion and the entropy of vibrations are left out."], "values": {"replaces": "Ti", "heat_of_solution_from_its_element_eV": 2.57, "chemical_potential_of_the_replaced_atom_for_that_heat_from_its_element_eV": -1.96, "heat_of_solution_at_saturation_eV": 2.57, "change_of_volume_Å3_per_solute_atom": -3.8}, "structure": {"cell": {"a": 4.328}, "sites": [["Ti", "4a", 0, 0, 0], ["C", "4b", 0.5, 0.5, 0.5]], "relaxed_in": "r²SCAN", "starting_structure": "a measured one from the Crystallography Open Database"}, "ground_state": {"method": "r²SCAN", "program": "dft", "energy_above_hull_meV_per_atom": 0, "magnetic_order": "none"}, "notes_on_the_results": {"notes": ["Its heat of solution on Ti is 2.57 eV, counted from ferromagnetic fcc Co (space group Fm-3m, lower in r²SCAN than its usual form). That is for the growth of the host that favours the solute most, with a chemical potential, counted from the element at 0 K, of −1.96 eV for Ti, in equilibrium with elemental C. It would be 3.97 eV on C, in the growth that favours each. So those differences aren't site preferences. In a growth in which the host is poorest in Ti, the Co prefers the site of Ti to that of C by 2.34 eV. In a growth in which the host is poorest in C, the Co prefers the site of Ti to that of C by 0.47 eV. None of the compounds of Co that were calculated would form first in that growth, so the heat at saturation is the same. The higher that is, the less dissolves. r²SCAN puts the magnetic metal Co too low in energy beside many of its compounds, so a heat that is counted from it may be some tenths of an eV too high, above all where the solute loses its moment.", "Relaxing moves the nearest atoms: 6 C by 0.03 Å inwards on average. By the cell's stress and the host's bulk modulus, each atom of Co would shrink the crystal by 3.8 Å³, or 38% of a mean atom's volume. For the fixed cell's strain, 0.01 eV has been taken off its energy there. The Co has next to no moment."]}, "run_times": {"this_property": ["Choice of a supercell: 4 s on 16 vCPUs (Intel Xeon).", "r²SCAN single point, 3 runs (2 atoms, 7,776 k-points): 40 to 48 s each on 4 vCPUs, summing to 2.3 min.", "r²SCAN single point, 3 runs (72 atoms): from 33 s (3×3×3 k-mesh, spin-polarised) to 84 s (6×6×6 k-mesh) on 16 vCPUs (AMD EPYC), summing to 2.7 min.", "r²SCAN relaxation in a fixed cell, 6 runs (72 atoms, 3×3×3 k-mesh): from 20 s (4 steps) to 57 s (spin-polarised, 5 steps) on 16 vCPUs (AMD EPYC), summing to 3.1 min.", "r²SCAN relaxation in a fixed cell (72 atoms, 3×3×3 k-mesh, spin-polarised, 5 steps): 4.8 min on 16 vCPUs (AMD EPYC).", "r²SCAN single point (72 atoms, 6×6×6 k-mesh, spin-polarised): 7.2 min on 16 vCPUs (AMD EPYC).", "Together these used 4.9 vCPU-hours.", "Its runs, timed or not, include those on the perfect crystal, but not any shared ones behind its elements' energies and its competing phases."]}}